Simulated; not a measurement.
{"formula": "Hf2Cu5Zn5", "space_group": "Pmmm", "property": "electric field gradients and quadrupole couplings", "method": {"name": "r²SCAN", "program": "dft", "known_error": "In our tests on 74 crystals, 83 quadrupole couplings of various elements lay typically 10% from the measured ones, and within 25% four times in five, though small ones can be far off."}, "notes": ["The gradients are for atoms at rest. Vzz is the tensor's principal value of largest size. A coupling is the size of eQVzz/h, for the isotope's tabulated quadrupole moment Q (Stone, IAEA, INDC(NDS)-0833, 2021). A site's number counts its element's sites in the structure's order.", "Spin–orbit coupling is left out, which can move the gradients at and beside Hf. In our tests it moved some heavy elements' by next to nothing, and Bi's in Bi₂Se₃ by over half."], "caution": "Some of these results are doubtful; see the notes after them.", "structure": {"cell": {"a": 4.109, "b": 4.897, "c": 8.435}, "sites": [["Hf", "1a", 0, 0, 0], ["Hf", "1g", 0, 0.5, 0.5], ["Cu", "1d", 0.5, 0, 0.5], ["Cu", "2q", 0, 0, 0.3352], ["Cu", "2r", 0, 0.5, 0.1665], ["Zn", "1f", 0.5, 0.5, 0], ["Zn", "4v", 0.5, 0.2501, 0.2546]], "relaxed_in": "r²SCAN", "starting_structure": "a calculated one from the Alexandria database"}, "values": {"sites": {"Hf1": {"Vzz_1e21_V_per_m2": 13.8, "asymmetry": 0.13, "isotope": "177Hf", "quadrupole_coupling_size_MHz": 1126, "highest_NQR_line_MHz": 241}, "Hf2": {"Vzz_1e21_V_per_m2": 12.8, "asymmetry": 0.07, "isotope": "177Hf", "quadrupole_coupling_size_MHz": 1045, "highest_NQR_line_MHz": 224}, "Cu1": {"Vzz_1e21_V_per_m2": -3.07, "asymmetry": 0.91, "Vzz_axis": "along a", "isotope": "63Cu", "quadrupole_coupling_size_MHz": 16.3, "highest_NQR_line_MHz": 9.23}, "Cu2": {"Vzz_1e21_V_per_m2": -3.53, "asymmetry": 0.34, "Vzz_axis": "along a", "isotope": "63Cu", "quadrupole_coupling_size_MHz": 18.8, "highest_NQR_line_MHz": 9.56}, "Cu3": {"Vzz_1e21_V_per_m2": -2.54, "asymmetry": 0.02, "Vzz_axis": "along a", "isotope": "63Cu", "quadrupole_coupling_size_MHz": 13.5, "highest_NQR_line_MHz": 6.75}, "Zn1": {"Vzz_1e21_V_per_m2": -2.91, "asymmetry": 0.78, "isotope": "67Zn", "quadrupole_coupling_size_MHz": 8.59, "highest_NQR_line_MHz": 2.36}, "Zn2": {"Vzz_1e21_V_per_m2": 3.23, "asymmetry": 0.48, "isotope": "67Zn", "quadrupole_coupling_size_MHz": 9.52, "highest_NQR_line_MHz": 2.74}}}, "ground_state": {"method": "r²SCAN", "program": "dft", "energy_above_hull_meV_per_atom": 28, "magnetic_order": "none"}, "notes_on_the_results": {"notes": ["By Löwdin's projections, Cu1's d orbitals hold 9.78 electrons, and dxy + dx²−y² − (dxz + dyz)/2 − dz² is 0.00, with z along the axis of Vzz; Cu2's d orbitals hold 9.72 electrons, and dxy + dx²−y² − (dxz + dyz)/2 − dz² is −0.04, with z along the axis of Vzz; Cu3's d orbitals hold 9.73 electrons, and dxy + dx²−y² − (dxz + dyz)/2 − dz² is −0.04, with z along the axis of Vzz. These counts move charge from anions to cations, so they compare only between sites with like neighbours, and to about 0.03 electron. A positive imbalance makes Vzz more positive, but uneven p orbitals, which aren't counted, often outweigh it.", "At Hf1, Hf2, Zn1 and Zn2, a coarser mesh of k-points may change the gradient by up to a quarter, or by 0.04 × 10²¹ V/m² where it is small.", "Where the asymmetry is near 1, Vzz's sign and axis say little."]}, "run_times": {"this_property": ["r²SCAN single point with electric field gradients (12 atoms, 1,144 k-points): 39 s on 16 vCPUs (Intel Xeon).", "r²SCAN single point with electric field gradients (12 atoms, 504 k-points): 98 s on 4 vCPUs (Intel Xeon).", "r²SCAN single point (12 atoms, 504 k-points): 81 s on 4 vCPUs (Intel Xeon).", "Together these used 22 vCPU-minutes."]}}